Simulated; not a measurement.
{"formula": "GaSeF", "space_group": "Pnnm", "property": "electronic permittivity and Born charges", "method": {"name": "HSE06 perturbation theory, with the ions held, on the structure from r²SCAN+rVV10", "program": "dft", "known_error": "In our tests of HSE06 on 19 crystals without moments, the electronic permittivity was typically 2% from the measured one, and at worst 35% too low."}, "notes": ["The indices and the reflectance, at normal incidence, hold well below the gap and above the vibrations, and the polarisability is by Clausius and Mossotti's relation. A single permittivity is a mean over directions, and the single index and the reflectance follow from the mean electronic permittivity. The principal indices are listed lowest first, and the birefringence is their spread.", "Tensors have x along a and y in the plane of a and b, and a Born tensor is that of the atom at its site's listed position, with a row for each direction of the field.", "The structure's stability wasn't tested in HSE06.", "The remaining notes are on the crystal's structure and ground state.", "The gap in r²SCAN+rVV10 is typically 20 to 30% too narrow, by our tests."], "caution": "Some of these results are doubtful; see the notes after them.", "values": {"electronic_permittivity": 4.46, "refractive_index": 2.11, "principal_refractive_indices": [1.884, 2.094, 2.336], "birefringence": 0.452, "reflectance_below_the_gap": 0.128, "electronic_polarisability_Å3_per_formula_unit": 7.34, "electronic_permittivity_tensor": [[4.38, 0, 0], [0, 3.55, 0], [0, 0, 5.46]], "born_charges_e": [{"site": "Ga", "mean": 2.57, "tensor": [[2.71, -0.74, 0], [0.1, 1.94, 0], [0, 0, 3.06]]}, {"site": "Se", "mean": -1.16, "tensor": [[-1.2, 0.29, 0], [0.32, -0.29, 0], [0, 0, -1.99]]}, {"site": "F", "mean": -1.41, "tensor": [[-1.5, -0.23, 0], [-0.38, -1.65, 0], [0, 0, -1.07]]}]}, "structure": {"cell": {"a": 5.15, "b": 11.728, "c": 3.801}, "sites": [["Ga", "4g", 0.0412, 0.1736, 0], ["Se", "4g", 0.1777, 0.6422, 0], ["F", "4g", 0.2138, 0.9288, 0]], "relaxed_in": "r²SCAN+rVV10", "starting_structure": "a calculated one from the Alexandria database"}, "ground_state": {"method": "r²SCAN+rVV10", "program": "dft", "energy_above_hull_meV_per_atom": 99, "magnetic_order": "none"}, "notes_on_the_results": {"notes": ["Those differ slightly, which adds to the error of any difference between the runs, and can by itself fail a check.", "The field's first k-mesh was too coarse, so HSE06's response is from a finer one.", "Light that passes straight through the layers has indices of 2.094 and 2.336, which differ by 0.243."]}, "run_times": {"this_property": ["HSE06 single point (12 atoms, 12 k-points): 14 s on 16 vCPUs (Intel Xeon).", "HSE06 DFPT permittivity and Born charges with their ground state (12 atoms, 12 k-points): 5.5 min on 16 vCPUs (Intel Xeon).", "HSE06 DFPT permittivity and Born charges with their ground state (12 atoms, 36 k-points, further k-points of its own for the field's response): 5.5 min on 16 vCPUs (Intel Xeon).", "Together these used 3.0 vCPU-hours."]}}